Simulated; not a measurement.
{"formula": "CaCuCmO3Cl", "space_group": "P4/nmm", "property": "Bader charges", "method": {"name": "r²SCAN+U (U = 3 eV on Cu), with Bader's analysis of the density", "program": "our DFT code", "known_error": "In our tests on over 100 crystals, our DFT code's and VASP's mean charges of an element differed by 0.01 e in the median, and by about 0.3 e at most, in perchlorates, where our DFT code's match a calculation with all the electrons."}, "notes": ["A Bader charge is not an oxidation state: in a salt it's usually smaller, and in an alloy it also counts how the atoms share the space.", "Our own script averages the atoms' charges, and gives any maximum of the density on a bond between two like atoms of a non-metal or metalloid to those atoms.", "The values leave out spin–orbit coupling.", "The remaining notes are on the crystal's structure and ground state.", "Nearly all the compounds of Cm from which the hull is built are copies of like elements' compounds, so a missing competing phase is likelier than usual.", "The ground state's band edges weren't searched for again with spin–orbit coupling, so its gap with that may be too wide. The ground state's two gaps alone don't show whether spin–orbit coupling has inverted the bands.", "In our tests on ten oxides and oxychlorides of divalent Cu, the gap in r²SCAN with a U missed measured ones by 0.4 eV on average, and was from 1.0 too narrow to 0.4 too wide.", "With spin–orbit coupling a gap in r²SCAN+U is usually too narrow, unless the bands are inverted, so it needn't be nearer the real one than the gap without.", "r²SCAN+U can choose the wrong magnetic order, or give one to a crystal that really has none."], "structure": {"origin_choice": 2, "cell": {"a": 3.901, "c": 13.56}, "sites": [["Ca", "2c", 0.25, 0.25, 0.338], ["Cu", "2c", 0.25, 0.25, 0.7745], ["Cm", "2c", 0.25, 0.25, 0.0911], ["O", "2a", 0.75, 0.25, 0], ["O", "4f", 0.75, 0.25, 0.2269], ["Cl", "2c", 0.25, 0.25, 0.5754]], "relaxed_in": "r²SCAN+U (U = 3 eV on Cu)", "starting_structure": "a guess, made by putting other elements into another crystal's structure, with its cell estimated from like compounds, by learned potentials and a fit to DFT's volumes"}, "values": {"mean_charges_e": {"Ca": 1.6, "Cu": 1.07, "Cm": 2.08, "O": -1.31, "Cl": -0.82}, "mean_basin_volumes_Å3": {"Ca": 12.4, "Cu": 10.3, "Cm": 16.5, "O": 12.2, "Cl": 27.3}}, "ground_state": {"method": "r²SCAN+U", "program": "our DFT code", "energy_above_hull_meV_per_atom": 10, "magnetic_order": "antiferromagnetic"}, "run_times": {"this_property": ["Our DFT code, r²SCAN+U single point with Bader charges (28 atoms, 100 k-points, spin-polarised): 55 s on 16 vCPUs (AMD EPYC)."]}}